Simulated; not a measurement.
{"material": "amorphous Zr₀.₈B₀.₂O₁.₆₃N₀.₁₈ on monolayer MoS₂", "family": "amorphous insulators on monolayer channels", "design": {"channel": "MoS2", "host": "Zr", "guest": "B", "share": 0.2, "nitrogen": 0.1}, "what": "one periodic stack of amorphous Zr₀.₈B₀.₂O₁.₆₃N₀.₁₈ and monolayer MoS₂, with two interfaces", "formula": "Mo12Zr33B8H8N8O70S24", "method": "A stack is periodic, with one perfect trigonal prismatic sheet of 12 formula units between the two faces of a film of the insulator. The film was melted and quenched alone by the learned potential PET-MAD, with every mass set to 25 u, and four hydrogens on each face, which extra anions balance (two H₂O in an oxide). Restraints kept it within 21 Å, the anions apart, and each hydrogen on an anion near its face. That potential, with D3's dispersion, laid the sheet on the film and set the stack's height. Then r²SCAN+rVV10 relaxed its atoms for up to about eight steps at Γ, and r²SCAN at one other k-point lined up the sheet and the film's middle by the potentials at their atoms. The insulator's edges are medians over 6 cells of the glass alone, which PET-MAD quenched and r²SCAN relaxed. They are from PBE0 with 1/ε∞ of exact exchange, in one snapshot of PET-MAD's zero-point and 300 K vibrations. The sheet is cut from the 2H crystal, as r²SCAN+rVV10 relaxes that. Its edges are the free sheet's in HSE06, each moved as spin–orbit coupling moves r²SCAN's. The code is our DFT code, but for the crystal, the spin–orbit shifts and the glass's ε∞, which are VASP's.", "check_against_measurements": {"summary": "This method failed its check, against 20 barriers for holes by photoemission on MoS₂ and WS₂ of one or more layers. A change of insulator was 1.31 eV off (root mean square), where 0.5 was allowed and predicting no change gives 1.28. The values were 1.0 eV off, and the worst, one each of TiO₂ and ZnO, 2.5 eV. Three changes of channel on silica were 0.95 eV off, against 0.57. Six conduction edges by internal photoemission were from 0.4 eV too low to 1.4 eV too high. These figures are from before hydrogen was tethered to the anions in the melt. The channel's gap, which the barrier for electrons subtracts, is unchecked, as are the density, the permittivity and the bonds.", "properties": {}}, "caveats": ["The barriers rest on the dipoles of the film's faces, which the potential and the assumed amount of hydrogen set, and the standard errors leave that out. The potential feels no long-range field, and nothing keeps a film unpolarised. So a stack's barriers are for the film's middle, between faces whose own can differ by 2 eV. An insulator that is grown on a sheet may meet it quite differently, and its screening of the sheet's gap isn't included.", "A stack has a gap if r²SCAN gives it over 0.3 eV at its one k-point. The others are averaged in, and the mean is unsound if they are the majority.", "By our own rule, a cell is partly crystallised if its cations' strongest Bragg peak is over half a perfect crystal's. Glassy ones have 0.15 to 0.4 of it, and some lie between.", "The hybrid's gaps of these glasses can miss those of real films by about 2 eV either way. Silica's is 9.9 eV against a measured 8.9 (Afanas'ev and Stesmans, 2000).", "The quick quench leaves defects in some films, such as molecules of water, or silicon with under four anions."], "against_photoemission": "This very pair wasn't compared. In the check's ZrO₂ on monolayer MoS₂, the barrier for holes is 1.51 eV below one group's measured value. In the check's ZrO₂ on multilayer MoS₂, the barrier for holes is 0.23 eV above one group's measured value. Those two groups' measurements conflict by about 1.7 eV, once the calculated change with thickness is allowed for. Nitrogen moves the valence edge, and this design may miss by another amount.", "this_stack": {"electron_barrier_ev": 1.737, "hole_barrier_ev": 1.161, "r2scan_gap_at_one_k_point_ev": 2.126}, "mean_of_all_stacks": {"electron_barrier_ev": 1.737, "hole_barrier_ev": 1.161, "percent_with_a_gap": 100.0}, "partly_crystallised": false, "strongest_bragg_peak_of_the_cations": 0.191, "closest_pair_across_without_hydrogen": {"atoms": "S–O", "angstrom": 2.99}, "hydrogens_on_no_anion": 0, "oxygens_with_two_or_more_hydrogens": 0, "quench_ps": 14.4, "structure_from_learned_potential": {"lattice_angstrom": [[11.0, 0.0, 0.0], [-5.5, 9.526, 0.0], [0.0, 0.0, 24.582]], "sites_fractional": [["Mo", 0.1684, 0.6912, 0.0655], ["S", 0.8338, 0.3536, 0.003], ["S", 0.8326, 0.3563, 0.1292], ["Mo", 0.3348, 0.0233, 0.0654], ["S", 0.0017, 0.69, 0.0015], ["S", 0.0016, 0.6932, 0.1269], ["Mo", 0.1691, 0.1894, 0.0665], ["S", 0.8338, 0.8567, 0.0019], ["S", 0.8349, 0.855, 0.1286], ["Mo", 0.335, 0.5221, 0.0662], ["S", 0.0019, 0.1903, 0.0047], ["S", 0.0012, 0.1888, 0.13], ["Mo", 0.5011, 0.8559, 0.0658], ["S", 0.1665, 0.5223, 0.0038], ["S", 0.1682, 0.5244, 0.1294], ["Mo", 0.5012, 0.3556, 0.0657], ["S", 0.1692, 0.0249, 0.0021], ["S", 0.1678, 0.0219, 0.1287], ["Mo", 0.668, 0.6891, 0.0653], ["S", 0.3346, 0.3555, 0.0029], ["S", 0.3355, 0.3562, 0.1295], ["Mo", 0.8338, 0.0218, 0.0664], ["S", 0.5006, 0.6888, 0.0025], ["S", 0.5022, 0.6898, 0.1289], ["Mo", 0.6666, 0.1883, 0.0661], ["S", 0.3354, 0.8567, 0.0022], ["S", 0.3349, 0.8571, 0.1288], ["Mo", 0.8342, 0.5228, 0.0651], ["S", 0.5019, 0.1897, 0.0024], ["S", 0.5003, 0.1892, 0.1291], ["Mo", 0.0016, 0.8578, 0.0644], ["S", 0.6672, 0.522, 0.002], ["S", 0.6683, 0.5234, 0.1286], ["Mo", 0.0, 0.3556, 0.0672], ["S", 0.6679, 0.0224, 0.0029], ["S", 0.6667, 0.022, 0.1295], ["O", 0.7442, 0.5026, 0.7967], ["O", 0.0258, 0.1484, 0.5769], ["O", 0.496, 0.1758, 0.3266], ["Zr", 0.2942, 0.4877, 0.5051], ["O", 0.1217, 0.0565, 0.8378], ["Zr", 0.3346, 0.4717, 0.8131], ["O", 0.7741, 0.0366, 0.7398], ["B", 0.8905, 0.4483, 0.2577], ["Zr", 0.0434, 0.9831, 0.3554], ["O", 0.3661, 0.1633, 0.7593], ["O", 0.4246, 0.8637, 0.3635], ["Zr", 0.9283, 0.4624, 0.5437], ["O", 0.0162, 0.5398, 0.3596], ["O", 0.9498, 0.7545, 0.7609], ["O", 0.2201, 0.7146, 0.2807], ["Zr", 0.4114, 0.3523, 0.5974], ["Zr", 0.9398, 0.0813, 0.8041], ["B", 0.0935, 0.2974, 0.5826], ["Zr", 0.6225, 0.8699, 0.501], ["B", 0.5412, 0.8723, 0.3897], ["O", 0.0022, 0.6735, 0.5052], ["O", 0.9266, 0.5926, 0.6057], ["Zr", 0.6375, 0.0909, 0.7853], ["Zr", 0.0933, 0.7414, 0.6527], ["O", 0.997, 0.8609, 0.6317], ["Zr", 0.2365, 0.671, 0.3547], ["O", 0.8912, 0.418, 0.4615], ["O", 0.1908, 0.7459, 0.4253], ["B", 0.7518, 0.2656, 0.6921], ["O", 0.8765, 0.3633, 0.7124], ["N", 0.5879, 0.9549, 0.5719], ["O", 0.029, 0.0275, 0.7377], ["O", 0.9286, 0.476, 0.8871], ["N", 0.5914, 0.9778, 0.433], ["O", 0.5805, 0.777, 0.3789], ["O", 0.2651, 0.1626, 0.6439], ["O", 0.9545, 0.368, 0.2618], ["O", 0.0701, 0.516, 0.7988], ["O", 0.0397, 0.188, 0.3475], ["O", 0.3995, 0.715, 0.4986], ["O", 0.6268, 0.2192, 0.7258], ["O", 0.8653, 0.7091, 0.8672], ["Zr", 0.0798, 0.415, 0.7222], ["O", 0.8291, 0.8604, 0.3204], ["Zr", 0.9464, 0.6035, 0.8256], ["O", 0.5358, 0.5546, 0.7721], ["O", 0.1442, 0.6309, 0.7035], ["O", 0.1649, 0.7894, 0.8165], ["O", 0.1308, 0.3077, 0.4656], ["Zr", 0.0539, 0.0733, 0.6574], ["O", 0.9917, 0.3382, 0.5852], ["N", 0.7203, 0.524, 0.3994], ["O", 0.1402, 0.5416, 0.5196], ["N", 0.7294, 0.2542, 0.5398], ["O", 0.322, 0.2431, 0.3335], ["O", 0.967, 0.576, 0.2318], ["O", 0.7108, 0.7533, 0.5616], ["O", 0.2724, 0.0136, 0.3594], ["B", 0.5011, 0.8992, 0.6206], ["Zr", 0.5255, 0.1318, 0.5633], ["Zr", 0.4018, 0.1105, 0.6855], ["N", 0.8141, 0.0709, 0.5029], ["O", 0.5785, 0.1911, 0.836], ["Zr", 0.235, 0.3048, 0.3924], ["O", 0.2092, 0.7875, 0.5888], ["N", 0.708, 0.7938, 0.7156], ["O", 0.4107, 0.3544, 0.8463], ["Zr", 0.5403, 0.3277, 0.8009], ["N", 0.5716, 0.2294, 0.4342], ["Zr", 0.006, 0.3621, 0.8603], ["Zr", 0.6752, 0.3397, 0.3549], ["O", 0.8382, 0.1988, 0.8197], ["Zr", 0.7465, 0.7442, 0.3935], ["O", 0.4469, 0.986, 0.6359], ["Zr", 0.4195, 0.0194, 0.42], ["Zr", 0.7493, 0.1971, 0.4583], ["O", 0.7247, 0.5588, 0.5225], ["O", 0.4762, 0.7841, 0.6493], ["Zr", 0.2343, 0.7566, 0.5105], ["Zr", 0.8999, 0.7528, 0.5618], ["O", 0.2127, 0.4369, 0.8882], ["Zr", 0.2876, 0.7261, 0.7753], ["O", 0.2108, 0.4719, 0.3598], ["Zr", 0.9529, 0.6137, 0.4232], ["O", 0.4586, 0.9175, 0.7658], ["O", 0.1202, 0.3162, 0.7914], ["O", 0.8025, 0.2567, 0.373], ["O", 0.5122, 0.4996, 0.652], ["O", 0.9626, 0.784, 0.3898], ["O", 0.6494, 0.698, 0.4709], ["Zr", 0.137, 0.9373, 0.7754], ["B", 0.7655, 0.9384, 0.7014], ["O", 0.0759, 0.2637, 0.678], ["O", 0.4054, 0.4269, 0.4399], ["B", 0.643, 0.6348, 0.5259], ["Zr", 0.8076, 0.1213, 0.5868], ["Zr", 0.0045, 0.0766, 0.4817], ["Zr", 0.9927, 0.3399, 0.337], ["O", 0.2169, 0.9187, 0.7036], ["N", 0.2404, 0.3805, 0.5765], ["O", 0.7669, 0.412, 0.2821], ["O", 0.4537, 0.2633, 0.5294], ["O", 0.0093, 0.9235, 0.52], ["O", 0.0744, 0.9455, 0.2785], ["O", 0.5199, 0.2509, 0.6271], ["Zr", 0.7487, 0.7112, 0.785], ["Zr", 0.5693, 0.4093, 0.4689], ["O", 0.8272, 0.9947, 0.6507], ["Zr", 0.5084, 0.6452, 0.6939], ["O", 0.309, 0.5505, 0.735], ["O", 0.7324, 0.1965, 0.6456], ["O", 0.374, 0.9779, 0.4999], ["O", 0.9802, 0.1627, 0.8861], ["O", 0.802, 0.8898, 0.8247], ["O", 0.3725, 0.6653, 0.831], ["O", 0.4975, 0.5261, 0.5367], ["O", 0.8771, 0.9454, 0.4201], ["B", 0.361, 0.1439, 0.3366], ["O", 0.1551, 0.1057, 0.4237], ["H", 0.1374, 0.6721, 0.2572], ["H", 0.9192, 0.629, 0.2321], ["H", 0.1572, 0.9459, 0.266], ["H", 0.8464, 0.8342, 0.2851], ["H", 0.0511, 0.1564, 0.9065], ["H", 0.2565, 0.5174, 0.9119], ["H", 0.8952, 0.7927, 0.8883], ["H", 0.2052, 0.1444, 0.8474]]}, "structure_after_r2scan": {"lattice_angstrom": [[11.0, 0.0, 0.0], [-5.5, 9.526, 0.0], [0.0, 0.0, 24.582]], "sites_fractional": [["Mo", 0.1593, 0.7597, 0.0635], ["S", 0.824, 0.4264, 0.0009], ["S", 0.8237, 0.4243, 0.1271], ["Mo", 0.3255, 0.093, 0.0632], ["S", 0.9919, 0.7586, 0.0], ["S", 0.993, 0.7608, 0.127], ["Mo", 0.159, 0.2601, 0.0632], ["S", 0.8252, 0.9256, 0.9995], ["S", 0.8262, 0.9271, 0.1266], ["Mo", 0.326, 0.5927, 0.0637], ["S", 0.9921, 0.2628, 0.9998], ["S", 0.992, 0.2594, 0.1267], ["Mo", 0.4923, 0.926, 0.0632], ["S", 0.1591, 0.5928, 0.0], ["S", 0.1598, 0.5932, 0.1271], ["Mo", 0.4929, 0.4259, 0.0642], ["S", 0.1589, 0.0933, 0.9994], ["S", 0.1587, 0.0931, 0.1266], ["Mo", 0.6591, 0.7596, 0.0635], ["S", 0.3282, 0.4266, 0.0008], ["S", 0.3251, 0.4256, 0.1273], ["Mo", 0.8256, 0.0933, 0.0628], ["S", 0.4923, 0.759, 0.9998], ["S", 0.4925, 0.7598, 0.127], ["Mo", 0.658, 0.2585, 0.0636], ["S", 0.3255, 0.9261, 0.9997], ["S", 0.326, 0.9266, 0.1268], ["Mo", 0.8253, 0.5928, 0.0641], ["S", 0.4926, 0.26, 0.9999], ["S", 0.4916, 0.2581, 0.1273], ["Mo", 0.9923, 0.9265, 0.0631], ["S", 0.659, 0.5923, 0.0003], ["S", 0.6592, 0.5936, 0.1276], ["Mo", 0.9919, 0.427, 0.0639], ["S", 0.6586, 0.0929, 0.9994], ["S", 0.6592, 0.092, 0.1267], ["O", 0.7436, 0.4775, 0.7943], ["O", 0.0285, 0.1278, 0.5811], ["O", 0.4905, 0.2061, 0.3198], ["Zr", 0.2938, 0.4652, 0.5095], ["O", 0.126, 0.0336, 0.8365], ["Zr", 0.3309, 0.4465, 0.8127], ["O", 0.7742, 0.0151, 0.7419], ["B", 0.9059, 0.4492, 0.2574], ["Zr", 0.0516, 0.9735, 0.3563], ["O", 0.3691, 0.1447, 0.7581], ["O", 0.4335, 0.8521, 0.364], ["Zr", 0.9328, 0.4384, 0.5443], ["O", 0.0279, 0.5309, 0.3603], ["O", 0.9464, 0.7293, 0.7589], ["O", 0.2326, 0.6966, 0.2816], ["Zr", 0.4165, 0.3314, 0.598], ["Zr", 0.9413, 0.0563, 0.8053], ["B", 0.1013, 0.2823, 0.6028], ["Zr", 0.627, 0.8497, 0.5015], ["B", 0.5479, 0.8579, 0.391], ["O", 0.0078, 0.6538, 0.5064], ["O", 0.9267, 0.5687, 0.6063], ["Zr", 0.6373, 0.0667, 0.7876], ["Zr", 0.0906, 0.7137, 0.6534], ["O", 0.9939, 0.8329, 0.6336], ["Zr", 0.2482, 0.6571, 0.3561], ["O", 0.9014, 0.4004, 0.4612], ["O", 0.2032, 0.734, 0.4279], ["B", 0.7468, 0.2326, 0.6907], ["O", 0.8755, 0.3228, 0.7116], ["N", 0.5957, 0.9348, 0.5731], ["O", 0.031, 0.0106, 0.7358], ["O", 0.9244, 0.4494, 0.8864], ["N", 0.5964, 0.9607, 0.4351], ["O", 0.5867, 0.7619, 0.3812], ["O", 0.263, 0.1311, 0.6434], ["O", 0.9695, 0.3682, 0.2602], ["O", 0.066, 0.4892, 0.7985], ["O", 0.0294, 0.1722, 0.3543], ["O", 0.4042, 0.6961, 0.5015], ["O", 0.6264, 0.1882, 0.7257], ["O", 0.8598, 0.6812, 0.8658], ["Zr", 0.0805, 0.392, 0.7206], ["O", 0.8364, 0.8494, 0.3222], ["Zr", 0.9435, 0.5766, 0.8251], ["O", 0.5331, 0.5285, 0.7734], ["O", 0.1398, 0.6014, 0.7041], ["O", 0.1585, 0.7624, 0.8164], ["O", 0.134, 0.2895, 0.4684], ["Zr", 0.0519, 0.0364, 0.6532], ["O", 0.994, 0.3221, 0.5906], ["N", 0.7293, 0.5101, 0.4007], ["O", 0.146, 0.523, 0.523], ["N", 0.7364, 0.2349, 0.538], ["O", 0.2675, 0.1892, 0.3303], ["O", 0.9805, 0.5781, 0.2312], ["O", 0.7139, 0.7311, 0.5621], ["O", 0.2936, 0.0044, 0.3612], ["B", 0.5066, 0.8769, 0.6206], ["Zr", 0.5375, 0.1147, 0.5669], ["Zr", 0.4015, 0.0837, 0.6857], ["N", 0.8202, 0.0539, 0.5036], ["O", 0.5791, 0.1721, 0.8359], ["Zr", 0.2306, 0.2861, 0.3951], ["O", 0.2097, 0.7668, 0.5912], ["N", 0.7049, 0.7725, 0.717], ["O", 0.4004, 0.3245, 0.8457], ["Zr", 0.5364, 0.3048, 0.8007], ["N", 0.5745, 0.2103, 0.431], ["Zr", 0.0028, 0.3361, 0.8611], ["Zr", 0.6771, 0.3304, 0.3526], ["O", 0.8355, 0.1687, 0.8242], ["Zr", 0.7552, 0.7304, 0.3948], ["O", 0.4511, 0.9618, 0.6371], ["Zr", 0.4212, 0.998, 0.4238], ["Zr", 0.7557, 0.1801, 0.4561], ["O", 0.7294, 0.5392, 0.5216], ["O", 0.4763, 0.758, 0.6484], ["Zr", 0.2404, 0.7387, 0.5125], ["Zr", 0.9004, 0.7262, 0.5608], ["O", 0.2102, 0.4196, 0.8879], ["Zr", 0.2852, 0.7031, 0.7761], ["O", 0.2162, 0.4559, 0.3613], ["Zr", 0.9593, 0.5984, 0.4236], ["O", 0.4571, 0.8929, 0.7683], ["O", 0.1164, 0.2909, 0.788], ["O", 0.8043, 0.2443, 0.3708], ["O", 0.5176, 0.4769, 0.6539], ["O", 0.9712, 0.7705, 0.3919], ["O", 0.6495, 0.6763, 0.4717], ["Zr", 0.1306, 0.9103, 0.7743], ["B", 0.7658, 0.918, 0.7029], ["O", 0.0965, 0.2622, 0.6643], ["O", 0.4084, 0.4, 0.4388], ["B", 0.6449, 0.6132, 0.5257], ["Zr", 0.8179, 0.1051, 0.5861], ["Zr", 0.0115, 0.0595, 0.4859], ["Zr", 0.9954, 0.3294, 0.3362], ["O", 0.2177, 0.89, 0.7056], ["N", 0.2456, 0.3613, 0.5808], ["O", 0.7822, 0.41, 0.2825], ["O", 0.4647, 0.2436, 0.5311], ["O", 0.015, 0.905, 0.5246], ["O", 0.0757, 0.9094, 0.2826], ["O", 0.5206, 0.2298, 0.6301], ["Zr", 0.7467, 0.685, 0.7848], ["Zr", 0.5729, 0.3881, 0.4689], ["O", 0.8298, 0.9768, 0.6531], ["Zr", 0.5064, 0.6213, 0.6931], ["O", 0.3087, 0.5279, 0.7355], ["O", 0.723, 0.1725, 0.6419], ["O", 0.3805, 0.9596, 0.5045], ["O", 0.9912, 0.1422, 0.8864], ["O", 0.8065, 0.8655, 0.8251], ["O", 0.3686, 0.6408, 0.8313], ["O", 0.5008, 0.5019, 0.5372], ["O", 0.8816, 0.926, 0.4241], ["B", 0.3537, 0.133, 0.3353], ["O", 0.158, 0.0861, 0.4271], ["H", 0.1506, 0.6615, 0.2578], ["H", 0.9364, 0.6345, 0.235], ["H", 0.161, 0.9148, 0.27], ["H", 0.8545, 0.8207, 0.2875], ["H", 0.0642, 0.138, 0.9067], ["H", 0.2536, 0.5119, 0.9043], ["H", 0.8878, 0.765, 0.8867], ["H", 0.2102, 0.1213, 0.846]]}, "definitions": "The barrier for holes is the channel's valence edge less the insulator's, and that for electrons is the insulator's conduction edge less the channel's. By our own rule, the glass's valence edge passes over one filled level for every 20 anions, which in oxides usually puts it 0.2 to 0.7 eV under the highest, and with nitrogen can put it further. Its conduction edge passes over up to as many empty levels that are spread over fewer than ten atoms.", "run_times": ["r²SCAN and HSE06 on the channel in our DFT code, 2 runs (3 to 12 atoms): 8 to 30 s each on 16 vCPUs (AMD EPYC, Intel Xeon).", "melt, quench and vibrations of the glass with PET-MAD, 6 runs (104 atoms): 1,571 to 3,755 s each on 4 vCPUs (AMD EPYC).", "r²SCAN relaxation of the glass in our DFT code, 6 runs (104 atoms): 183 to 572 s each on 16 vCPUs (AMD EPYC).", "levels of the glass in our DFT code, once with HSE06 and twice with dielectric-dependent PBE0, 6 runs (104 atoms): 199 to 357 s each on 16 vCPUs (AMD EPYC, Intel Xeon).", "melt and quench of the film with PET-MAD, 16 runs (127 atoms): 1,242 to 2,470 s each on 4 vCPUs (AMD EPYC, Intel Xeon).", "relaxation of the sheet on the film with PET-MAD and D3, 16 runs (163 atoms): 419 to 796 s each on 4 vCPUs (AMD EPYC).", "r²SCAN+rVV10 relaxation of the stack in our DFT code, 16 runs (163 atoms): 75 to 118 s each on 16 vCPUs (AMD EPYC, Intel Xeon)."]}